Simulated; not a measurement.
{"formula": "Lu2Ge2O7", "space_group": "P-1", "property": "Bader charges", "method": {"name": "r²SCAN, with Bader's analysis of the density", "program": "our DFT code", "known_error": "In our tests on over 100 crystals, our DFT code's and VASP's mean charges of an element differed by 0.01 e in the median, and by about 0.3 e at most, in perchlorates, where our DFT code's match a calculation with all the electrons."}, "notes": ["Sites are numbered by element in the order of the structure's list, and are given only where an element's atoms differ by 0.05 e or more.", "A Bader charge is not an oxidation state: in a salt it's usually smaller, and in an alloy it also counts how the atoms share the space.", "Our own script averages the atoms' charges, and gives any maximum of the density on a bond between two like atoms of a non-metal or metalloid to those atoms.", "The remaining notes are on the crystal's structure and ground state.", "The gap in r²SCAN is typically 20 to 30% too narrow, by our tests."], "structure": {"cell": {"a": 6.583, "b": 6.795, "c": 6.824, "alpha": 83.87, "beta": 63.16, "gamma": 82.19}, "sites": [["Lu", "2i", 0.2313, 0.4462, 0.2434], ["Lu", "2i", 0.2447, 0.8444, 0.8366], ["Ge", "2i", 0.2302, 0.9387, 0.3514], ["Ge", "2i", 0.298, 0.3336, 0.7299], ["O", "2i", 0.0385, 0.9008, 0.6403], ["O", "2i", 0.1369, 0.1613, 0.9271], ["O", "2i", 0.1435, 0.4632, 0.5959], ["O", "2i", 0.2555, 0.7657, 0.1692], ["O", "2i", 0.3516, 0.5114, 0.87], ["O", "2i", 0.3921, 0.1442, 0.2453], ["O", "2i", 0.4481, 0.7937, 0.4518]], "relaxed_in": "r²SCAN", "starting_structure": "a calculated one from the Open Quantum Materials Database"}, "values": {"mean_charges_e": {"Lu": 2.27, "Ge": 2.48, "O": -1.36}, "charges_of_unlike_sites_e": {"O1": -1.34, "O2": -1.37, "O3": -1.36, "O4": -1.35, "O5": -1.39, "O6": -1.36, "O7": -1.34}, "mean_basin_volumes_Å3": {"Lu": 12.1, "Ge": 7.4, "O": 13.7}}, "ground_state": {"method": "r²SCAN", "program": "our DFT code", "energy_above_hull_meV_per_atom": 46, "magnetic_order": "none"}, "notes_on_the_results": {"notes": ["The remaining notes are on the crystal's structure and ground state.", "The crystal's relaxation began in space group P1 with 22 atoms in the primitive cell, and ended within 0.03 Å of the higher symmetry of space group P-1.", "The crystal lies 46 meV per atom above another structure of this formula, one built by analogy with a form of Ho₂Ge₂O₇, in space group Fd-3m.", "Another structure of this formula, a measured one (COD 1563634) in space group P4_12_12, lies 28 meV per atom below the crystal."]}, "run_times": {"this_property": ["Our DFT code, r²SCAN single point with Bader charges (22 atoms, 180 k-points): 33 s on 16 vCPUs (AMD EPYC)."]}}